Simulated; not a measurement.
{"formula": "Sr2GeO4", "space_group": "Pna2_1", "property": "phonon spectrum", "method": {"name": "harmonic phonons by finite displacements in r²SCAN", "program": "The DFT code for the forces and phonopy 4.13 for the interpolation, with our own scripts for the force constants and sums", "known_error": "In our tests of r²SCAN on insulators without moments, the highest optical frequency at Γ, without any longitudinal shift, was typically 1.3% from the measured one (91 crystals) and the entropy at 298 K 1.2% (62), with nine in ten within about 6 and 4%, but one soft polar mode was 30% too low."}, "notes": ["The force constants are from frozen waves at 8 distinct wavevectors, on a superlattice that is at least 11 Å across.", "The LO–TO splitting is from Born charges and ε∞ found by perturbation theory with r²SCAN.", "The optical frequencies at Γ are without the shift of the longitudinal modes.", "The sums over the modes are given whether or not the crystal survives to each temperature, and leave out anharmonicity and thermal expansion.", "An instability between the calculated wavevectors could be missed, as could a weak one to a uniform strain.", "The Debye temperature is that of a Debye spectrum with the same mean frequency, and can lie far from the usual one, which rests on the sound waves.", "The dispersion's lines are in the reciprocal axes of the conventional cell, and run from Γ up to the wave that doubles the primitive cell. A point with * is interpolated, which is least sure for the lowest branches, and can make a real mode imaginary. At ζ = 0 the longitudinal modes have their shift for that direction. Only the lowest and the highest modes are listed, and … stands for the rest.", "Wavevectors q are in the reciprocal axes of the conventional cell.", "The remaining notes are on the crystal's structure and ground state.", "The gap in r²SCAN is typically 20 to 30% too narrow, by our tests."], "values": {"has_imaginary_modes": false, "highest_frequency_cm-1": 819, "optical_frequencies_at_gamma_cm-1": [55, 56, 58, 60, 64, 67, 68, 74, 76, 79, 81, 83, 89, 93, 94, 95, 95, 99, 100, 102, 105, 111, 111, 111, 113, 116, 120, 121, 122, 123, 128, 129, 131, 132, 134, 138, 141, 141, 142, 143, 146, 146, 146, 152, 152, 153, 154, 155, 156, 161, 162, 164, 164, 165, 171, 171, 174, 177, 178, 181, 183, 184, 186, 187, 187, 189, 191, 194, 194, 197, 199, 201, 201, 203, 204, 204, 207, 207, 212, 213, 214, 215, 216, 218, 220, 223, 226, 227, 227, 237, 247, 250, 254, 295, 297, 302, 306, 306, 308, 313, 315, 325, 335, 335, 336, 337, 340, 347, 350, 351, 354, 356, 357, 360, 363, 369, 371, 375, 379, 380, 385, 395, 397, 397, 398, 399, 407, 413, 414, 418, 423, 428, 433, 668, 668, 678, 678, 692, 699, 700, 703, 704, 706, 706, 707, 714, 721, 723, 730, 738, 745, 758, 758, 759, 762, 764, 768, 769, 771, 777, 779, 780, 785, 806, 806], "highest_longitudinal_frequency_at_gamma_cm-1": 819, "frequencies_at_zone_boundary_cm-1": {"q = (1/2, 0, 0)": [31, 31, 35, 35, 58, 58, 64, 64, 71, 71, 82, 82, 86, 86, 87, 87, 90, 90, 97, 97, 99, 99, 102, 102, 102, 102, 105, 105, 120, 120, 124, 124, 128, 128, 133, 133, 135, 135, 138, 138, 139, 139, 141, 141, 147, 147, 152, 152, 153, 153, 154, 154, 162, 162, 164, 164, 170, 170, 173, 173, 176, 176, 183, 183, 185, 185, 188, 188, 189, 189, 199, 199, 200, 200, 202, 202, 204, 204, 207, 207, 212, 212, 218, 218, 219, 219, 222, 222, 225, 225, 232, 232, 243, 243, 252, 252, 298, 298, 304, 304, 306, 306, 319, 319, 323, 323, 333, 333, 346, 346, 349, 349, 354, 354, 359, 359, 364, 364, 373, 373, 381, 381, 386, 386, 398, 398, 400, 400, 410, 410, 414, 414, 420, 420, 439, 439, 668, 668, 678, 678, 695, 695, 702, 702, 706, 706, 707, 707, 720, 720, 734, 734, 744, 744, 760, 760, 761, 761, 766, 766, 770, 770, 778, 778, 793, 793, 816, 816], "q = (0, 0, 1/2)": [42, 42, 46, 46, 68, 68, 72, 72, 76, 76, 80, 80, 81, 81, 85, 85, 95, 95, 96, 96, 103, 103, 104, 104, 107, 107, 116, 116, 116, 116, 125, 125, 126, 126, 130, 130, 130, 130, 135, 135, 135, 135, 138, 138, 148, 148, 149, 149, 155, 155, 156, 156, 162, 162, 165, 165, 169, 169, 174, 174, 175, 175, 181, 181, 187, 187, 187, 187, 189, 189, 193, 193, 199, 199, 201, 201, 203, 203, 209, 209, 211, 211, 214, 214, 218, 218, 223, 223, 223, 223, 231, 231, 243, 243, 252, 252, 300, 300, 302, 302, 314, 314, 316, 316, 329, 329, 332, 332, 340, 340, 350, 350, 354, 354, 358, 358, 366, 366, 369, 369, 375, 375, 386, 386, 398, 398, 399, 399, 411, 411, 420, 420, 427, 427, 431, 431, 675, 675, 675, 675, 699, 699, 703, 703, 711, 711, 713, 713, 719, 719, 722, 722, 752, 752, 756, 756, 764, 764, 767, 767, 773, 773, 780, 780, 785, 785, 803, 803], "q = (0, 1/2, 1/2)": [48, 48, 53, 53, 68, 68, 72, 72, 81, 81, 89, 89, 90, 90, 92, 92, 94, 94, 97, 97, 101, 101, 103, 103, 107, 107, 109, 109, 115, 115, 119, 119, 122, 122, 127, 127, 130, 130, 138, 138, 140, 140, 146, 146, 149, 149, 150, 150, 155, 155, 160, 160, 164, 164, 171, 171, 176, 176, 178, 178, 180, 180, 182, 182, 185, 185, 190, 190, 192, 192, 197, 197, 200, 200, 201, 201, 204, 204, 209, 209, 212, 212, 215, 215, 219, 219, 224, 224, 229, 229, 234, 234, 246, 246, 250, 250, 297, 297, 303, 303, 315, 315, 318, 318, 324, 324, 330, 330, 330, 330, 344, 344, 356, 356, 358, 358, 366, 366, 369, 369, 383, 383, 390, 390, 399, 399, 402, 402, 417, 417, 418, 418, 424, 424, 428, 428, 670, 670, 678, 678, 694, 694, 698, 698, 718, 718, 723, 723, 726, 726, 730, 730, 740, 740, 747, 747, 769, 769, 772, 772, 776, 776, 779, 779, 787, 787, 795, 795], "q = (1/2, 1/2, 1/2)": [50, 50, 50, 50, 72, 72, 81, 81, 85, 85, 86, 86, 92, 92, 93, 93, 93, 93, 98, 98, 100, 100, 101, 101, 109, 109, 109, 109, 112, 112, 113, 113, 124, 124, 128, 128, 134, 134, 135, 135, 137, 137, 140, 140, 149, 149, 150, 150, 155, 155, 160, 160, 165, 165, 171, 171, 175, 175, 178, 178, 183, 183, 185, 185, 187, 187, 187, 187, 191, 191, 195, 195, 199, 199, 200, 200, 205, 205, 209, 209, 215, 215, 215, 215, 218, 218, 225, 225, 230, 230, 233, 233, 246, 246, 250, 250, 301, 301, 303, 303, 310, 310, 314, 314, 328, 328, 329, 329, 331, 331, 345, 345, 356, 356, 356, 356, 370, 370, 373, 373, 380, 380, 389, 389, 397, 397, 399, 399, 418, 418, 419, 419, 425, 425, 428, 428, 670, 670, 678, 678, 694, 694, 698, 698, 718, 718, 721, 721, 728, 728, 729, 729, 740, 740, 747, 747, 768, 768, 771, 771, 779, 779, 780, 780, 788, 788, 792, 792], "q = (0, 1/2, 0)": [52, 52, 62, 62, 71, 71, 74, 74, 82, 82, 82, 82, 88, 88, 90, 90, 90, 90, 97, 97, 101, 101, 104, 104, 108, 108, 114, 114, 115, 115, 120, 120, 124, 124, 133, 133, 136, 136, 138, 138, 140, 140, 142, 142, 146, 146, 153, 153, 160, 160, 164, 164, 166, 166, 169, 169, 174, 174, 175, 175, 180, 180, 182, 182, 184, 184, 188, 188, 190, 190, 194, 194, 195, 195, 199, 199, 200, 200, 210, 210, 216, 216, 218, 218, 220, 220, 225, 225, 228, 228, 232, 232, 246, 246, 250, 250, 294, 294, 311, 311, 313, 313, 315, 315, 321, 321, 330, 330, 335, 335, 344, 344, 356, 356, 357, 357, 360, 360, 374, 374, 382, 382, 392, 392, 398, 398, 404, 404, 414, 414, 420, 420, 424, 424, 427, 427, 673, 673, 674, 674, 694, 694, 698, 698, 716, 716, 724, 724, 728, 728, 734, 734, 739, 739, 744, 744, 768, 768, 773, 773, 776, 776, 778, 778, 787, 787, 795, 795], "q = (1/2, 1/2, 0)": [53, 53, 62, 62, 75, 75, 78, 78, 82, 82, 83, 83, 88, 88, 89, 89, 97, 97, 99, 99, 101, 101, 105, 105, 108, 108, 109, 109, 112, 112, 116, 116, 128, 128, 129, 129, 132, 132, 139, 139, 140, 140, 140, 140, 147, 147, 156, 156, 159, 159, 162, 162, 164, 164, 168, 168, 173, 173, 175, 175, 180, 180, 183, 183, 186, 186, 187, 187, 192, 192, 192, 192, 195, 195, 198, 198, 204, 204, 206, 206, 218, 218, 220, 220, 220, 220, 224, 224, 229, 229, 231, 231, 246, 246, 251, 251, 300, 300, 303, 303, 315, 315, 317, 317, 319, 319, 334, 334, 338, 338, 338, 338, 356, 356, 357, 357, 366, 366, 376, 376, 379, 379, 390, 390, 399, 399, 401, 401, 418, 418, 418, 418, 422, 422, 428, 428, 674, 674, 674, 674, 695, 695, 697, 697, 719, 719, 721, 721, 726, 726, 735, 735, 740, 740, 744, 744, 769, 769, 770, 770, 778, 778, 781, 781, 789, 789, 792, 792], "q = (1/2, 0, 1/2)": [56, 56, 56, 56, 62, 62, 62, 62, 80, 80, 80, 80, 89, 89, 89, 89, 97, 97, 97, 97, 101, 101, 101, 101, 108, 108, 108, 108, 119, 119, 119, 119, 126, 126, 126, 126, 134, 134, 134, 134, 136, 136, 136, 136, 147, 147, 147, 147, 155, 155, 155, 155, 163, 163, 163, 163, 171, 171, 171, 171, 176, 176, 176, 176, 189, 189, 189, 189, 195, 195, 195, 195, 199, 199, 199, 199, 205, 205, 205, 205, 211, 211, 211, 211, 222, 222, 222, 222, 228, 228, 228, 228, 249, 249, 249, 249, 302, 302, 302, 302, 313, 313, 313, 313, 332, 332, 332, 332, 345, 345, 345, 345, 357, 357, 357, 357, 363, 363, 363, 363, 383, 383, 383, 383, 398, 398, 398, 398, 416, 416, 416, 416, 429, 429, 429, 429, 675, 675, 675, 675, 700, 700, 700, 700, 712, 712, 712, 712, 720, 720, 720, 720, 754, 754, 754, 754, 765, 765, 765, 765, 774, 774, 774, 774, 798, 798, 798, 798]}, "dispersion_cm-1": {"(ζ, 0, 0)": {"ζ = 0": [0, 0, 0, 55, 56, 58, 60, 64, 67, 68, 74, 79, 80, 81, 83, 89, 93, "…", 780, 785, 806, 806, 819], "ζ = 1/4*": [16, 18, 33, 46, 49, 58, 58, 69, 69, 74, 78, 79, 82, 83, 87, 88, "…", 779, 787, 799, 812, 818], "ζ = 1/2": [31, 31, 35, 35, 57, 57, 64, 64, 71, 71, 82, 82, 86, 86, 87, 87, 89, 89, 97, 97, 99, 99, 102, 102, 102, 102, 105, 105, 120, 120, "…", 766, 766, 770, 770, 778, 778, 793, 793, 816, 816]}, "(0, ζ, 0)": {"ζ = 0": [0, 0, 0, 56, 57, 58, 60, 64, 67, 68, 74, 76, 79, 81, 83, 89, 93, "…", 780, 785, 794, 806, 809], "ζ = 1/4*": [41, 41, 47, 50, 67, 68, 71, 74, 74, 77, 79, 83, 84, 85, 87, "…", 782, 784, 792, 800, 802], "ζ = 1/2": [52, 52, 62, 62, 71, 71, 74, 74, 82, 82, 82, 82, 88, 88, 90, 90, 90, 90, 97, 97, 101, 101, 104, 104, 108, 108, 114, 114, 115, 115, "…", 773, 773, 776, 776, 779, 779, 787, 787, 795, 795]}, "(0, 0, ζ)": {"ζ = 0": [0, 0, 0, 55, 56, 58, 60, 64, 67, 69, 74, 76, 80, 81, 83, 89, 93, "…", 779, 780, 789, 806, 806], "ζ = 1/4*": [22, 24, 45, 59, 62, 63, 64, 64, 67, 69, 72, 79, 82, 84, 85, "…", 780, 782, 788, 804, 805], "ζ = 1/2": [42, 42, 46, 46, 68, 68, 72, 72, 76, 76, 80, 80, 81, 81, 85, 85, 95, 95, 96, 96, 103, 103, 104, 104, 107, 107, 116, 116, 116, 116, "…", 767, 767, 773, 773, 780, 780, 785, 785, 803, 803]}}, "density_of_states": {"bin_width_cm-1": 50, "percent_of_modes": [1, 11, 15, 16, 12, 2, 9, 9, 6, 0, 0, 0, 0, 4, 7, 7, 0]}, "mean_frequency_cm-1": 314, "mean_frequency_by_element_cm-1": {"Sr": 136, "Ge": 301, "O": 405}, "debye_temperature_of_the_mean_frequency_K": 602, "widest_gap_cm-1": 227, "branch_groups": [{"branches": 96, "range_cm-1": [0, 254], "kinetic_energy_percent": {"Sr": 49, "O": 36, "Ge": 15}}, {"branches": 40, "range_cm-1": [291, 441], "kinetic_energy_percent": {"O": 86, "Ge": 12}}, {"branches": 4, "range_cm-1": [668, 679], "kinetic_energy_percent": {"O": 84, "Ge": 16}}, {"branches": 28, "range_cm-1": [692, 819], "kinetic_energy_percent": {"O": 87, "Ge": 13}}], "zero_point_energy_meV_per_atom": 58.3, "vibrational_free_energy_meV_per_atom": {"50 K": 58, "100 K": 56, "200 K": 43, "298 K": 22, "600 K": -80, "1000 K": -270}, "vibrational_entropy_J_per_K_mol_atoms": {"50 K": 2.0, "100 K": 7.2, "200 K": 16.8, "298 K": 24.2, "600 K": 39.5, "1000 K": 51.7}, "isochoric_heat_capacity_J_per_K_mol_atoms": {"50 K": 4.5, "100 K": 10.6, "200 K": 16.9, "298 K": 20.0, "600 K": 23.3, "1000 K": 24.3}, "isochoric_specific_heat_at_298_K_J_per_g_K": 0.449, "mean_on_site_force_constant_N_per_m": {"Sr": 115, "Ge": 599, "O": 205}, "rms_displacement_along_one_axis_at_298_K_Å": {"Sr": 0.089, "Ge": 0.07, "O": 0.104}, "rms_displacement_along_one_axis_at_0_K_Å": {"Sr": 0.041, "Ge": 0.036, "O": 0.062}, "rms_displacement_by_axis_at_298_K_Å": {"Sr": {"a": 0.082, "b": 0.094, "c": 0.091}, "Ge": {"a": 0.07, "b": 0.07, "c": 0.071}, "O": {"a": 0.102, "b": 0.105, "c": 0.105}}}, "structure": {"cell": {"a": 14.306, "b": 5.877, "c": 9.936}, "sites": [["Sr", "4a", 0.0442, 0.2237, 0], ["Sr", "4a", 0.1209, 0.203, 0.3672], ["Sr", "4a", 0.1286, 0.728, 0.7721], ["Sr", "4a", 0.2035, 0.7088, 0.142], ["Ge", "4a", 0.0207, 0.2723, 0.6536], ["Ge", "4a", 0.2355, 0.7188, 0.486], ["O", "4a", 0.005, 0.0458, 0.7651], ["O", "4a", 0.0301, 0.4782, 0.2221], ["O", "4a", 0.0433, 0.7865, 0.0051], ["O", "4a", 0.1232, 0.82, 0.5186], ["O", "4a", 0.1364, 0.3313, 0.6134], ["O", "4a", 0.2025, 0.1444, 0.135], ["O", "4a", 0.2038, 0.4652, 0.9305], ["O", "4a", 0.2478, 0.5074, 0.3624]], "relaxed_in": "r²SCAN", "starting_structure": "a calculated one from the Materials Project"}, "ground_state": {"method": "r²SCAN", "program": "dft", "energy_above_hull_meV_per_atom": 0, "magnetic_order": "none"}, "notes_on_the_results": {"notes": ["The zone's boundary is listed only where a wave doubles the cell. The softest mode there has 59% of its kinetic energy on Sr, 21% on Ge and 19% on O, and moves the atoms mostly along c."]}, "run_times": {"this_property": ["r²SCAN single point, 379 runs: from 12 s (56 atoms, 16 k-points) to 62 s (112 atoms, 8 k-points) on 16 vCPUs, summing to 4.1 h.", "r²SCAN DFPT permittivity and Born charges with their ground state (56 atoms, 12 k-points, further k-points of its own for the field's response): 85 s on 16 vCPUs (AMD EPYC).", "phonopy, phonon spectrum and thermal properties from given force constants (56 atoms): 15 s on 4 vCPUs (AMD EPYC).", "phonopy, phonon density of states from given force constants (56 atoms): 5 s on 4 vCPUs (AMD EPYC).", "phonopy, phonon dispersion from given force constants (56 atoms): 3 s on 4 vCPUs (AMD EPYC).", "Together these used 66 vCPU-hours."]}}